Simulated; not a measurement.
{"formula": "La2Ru3RhSi4", "space_group": "P-4m2", "property": "relaxed structure and formation energy", "method": {"name": "r²SCAN", "program": "dft", "known_error": "On alloys and other crystals with few anions or none in our tests, it missed measured formation enthalpies by 0.05 eV per atom and volumes by 1.5% on average. Its competing phases and elements may have used one too. Put on one zero, their energies agreed within 0.13 meV per atom in nine of ten, but about one magnetic run in fifty ended in another state."}, "notes": ["A learned potential took the relaxation's first steps, and DFT finished it. No distortion of lower symmetry was looked for, except any that an order of spins or orbitals brings, so the crystal may be unstable against one.", "The hull is built from a list of measured and predicted phases of these elements, in the same method. Most of those were relaxed by a learned potential and then loosely by DFT, which in a few left the potential's cell as it was.", "In our tests the cohesive energies of 22 transition metals missed by 0.4 eV per atom on average, and a compound carries its elements' errors in proportion.", "The states at the Fermi level are averaged over about 0.1 eV.", "A label such as Ru1 counts that element's sites, in the structure's order.", "The formation energy is relative to double hcp La, hcp Ru, fcc Rh and diamond Si.", "Our list of phases has no other structure of this formula, so none was compared."], "structure": {"cell": {"a": 4.202, "c": 10.098}, "sites": [["La", "2g", 0, 0.5, 0.2462], ["Ru", "1a", 0, 0, 0], ["Ru", "1b", 0.5, 0.5, 0], ["Ru", "1c", 0.5, 0.5, 0.5], ["Rh", "1d", 0, 0, 0.5], ["Si", "2g", 0, 0.5, 0.6134], ["Si", "2g", 0, 0.5, 0.8912]], "relaxed_in": "r²SCAN", "before_relaxation": {"source": "a guess, made by putting other elements into another crystal's structure, and relaxing or resizing it with learned potentials", "space_group": "P-4m2", "cell": {"a": 4.221, "c": 10.05}, "sites": [["La", "2g", 0, 0.5, 0.247], ["Ru", "1a", 0, 0, 0], ["Ru", "1b", 0.5, 0.5, 0], ["Ru", "1c", 0.5, 0.5, 0.5], ["Rh", "1d", 0, 0, 0.5], ["Si", "2g", 0, 0.5, 0.6121], ["Si", "2g", 0, 0.5, 0.8926]]}}, "values": {"formation_energy_eV_per_atom": -1.0, "energy_above_hull_meV_per_atom": 0, "cohesive_energy_eV_per_atom": 6.09, "band_gap_eV": 0.0, "states_at_fermi_level_per_eV_per_atom": 0.43, "unenhanced_sommerfeld_coefficient_mJ_per_K2_per_mol_of_atoms": 1.01, "density_g_per_cm3": 7.42, "volume_Å3_per_atom": 17.83, "magnetic_order": "none", "dimensions_of_bonding": 3, "is_polar": false, "nearest_neighbours_Å": {"Ru–Si": 2.37, "Rh–Si": 2.39, "La–Ru": 3.25}, "neighbours": {"La": "6 Ru (4 at 3.25 and 2 at 3.31 Å), 8 Si (4 at 3.28 and 4 at 3.29 Å) and 2 Rh at 3.31 Å [1 more Si at 3.59 Å]", "Ru1 and Ru2": "4 Si at 2.37 Å, 4 Ru at 2.97 Å and 4 La at 3.25 Å", "Ru3": "4 Si at 2.39 Å, 4 Rh at 2.97 Å and 4 La at 3.31 Å", "Rh": "4 Si at 2.39 Å, 4 Ru at 2.97 Å and 4 La at 3.31 Å", "Si1": "2 Ru at 2.39 Å, 2 Rh at 2.39 Å, 1 Si at 2.80 Å and 4 La at 3.29 Å [1 more La at 3.71 Å]", "Si2": "4 Ru at 2.37 Å, 1 Si at 2.80 Å and 4 La at 3.28 Å [1 more La at 3.59 Å]"}, "lowest_mixture_of_other_formulas": [{"formula": "LaRu2Si2", "space_group": "I4/mmm", "share_of_atoms": 0.5, "formation_energy_eV_per_atom": -0.944, "structure_is_from": "the Materials Project"}, {"formula": "LaRuRhSi2", "space_group": "I-4m2", "share_of_atoms": 0.5, "formation_energy_eV_per_atom": -1.058, "structure_is_by_analogy": true}], "energy_above_that_mixture_meV_per_atom": 0}, "notes_on_the_results": {"notes": ["The relaxed crystal is itself among the listed phases, one built by analogy with a form of Nd₂Ru₃RhSi₄.", "No lower state came from starting with parallel or opposed spins."]}, "run_times": {"relaxation_and_ground_state": ["The learned potential PET-MAD, first guess at the structure, which DFT may not use (10 atoms): 14 s on 4 vCPUs (AMD EPYC).", "r²SCAN single point, 10 runs (10 atoms): from 12 s (216 k-points, light settings) to 28 s (196 k-points, spin-polarised, light settings) on 4 vCPUs (AMD EPYC), summing to 3.4 min.", "r²SCAN single point, 2 runs (20 atoms, 108 k-points, spin-polarised, light settings): 24 to 30 s each on 16 vCPUs (AMD EPYC).", "r²SCAN relaxation (10 atoms, 256 k-points, 6 steps): 12 s on 16 vCPUs (AMD EPYC).", "r²SCAN single point with band energies (10 atoms, 256 k-points, bands at 126 k-points): 12 s on 16 vCPUs (AMD EPYC).", "Together these used 35 vCPU-minutes."]}}